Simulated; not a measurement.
{"formula": "Ca2In7Sn2", "space_group": "C2/m", "property": "plasma frequency and Fermi velocity", "method": {"name": "r²SCAN", "program": "The DFT code and BoltzTraP2 26.3.1", "known_error": "In our tests on 28 metals, its plasma frequencies missed the measured ones by 13% in the median and were mostly too high, most of all in the magnets Fe and FeSn, at 1.7 and 2.6 times the measured."}, "notes": ["BoltzTraP2 interpolated the bands from 12075 irreducible k-points. The sums over the Fermi surface are at 300 K, without spin–orbit coupling. The plasma frequency is Drude's, unscreened. All electrons are taken to have one mean free path λ, which isn't calculated. Correlations that make electrons heavier are left out.", "The remaining notes are on the crystal's structure and ground state.", "r²SCAN puts grey tin, the reference for Sn, about 0.1 eV per atom too far below white tin, the metal (against the real difference in Mehl et al., arXiv:2010.07168). So a metal's formation energy can be about 0.1 eV too high for each Sn atom, as our fit to measured intermetallics also finds, with a wide scatter. That changes its energy above the hull only where elemental Sn is a competing phase."], "values": {"plasma_frequency_eV": 4.85, "rms_fermi_velocity_1e5_m_per_s": 7.66, "resistivity_times_mean_free_path_1e-16_ohm_m2": 17.3, "lowest_plasma_frequency_eV": 4.57, "highest_plasma_frequency_eV": 5.2, "resistivity_times_mean_free_path_along_best_axis_1e-16_ohm_m2": 15.2, "resistivity_times_mean_free_path_along_worst_axis_1e-16_ohm_m2": 18.7}, "structure": {"cell": {"a": 8.927, "b": 9.975, "c": 7.127, "beta": 108.09}, "sites": [["Ca", "4i", 0.2358, 0, 0.5013], ["In", "2a", 0, 0, 0], ["In", "4i", 0.3973, 0, 0.1374], ["In", "8j", 0.1719, 0.2564, 0.1672], ["Sn", "4h", 0, 0.2582, 0.5]], "relaxed_in": "r²SCAN", "starting_structure": "a calculated one from the Alexandria database"}, "ground_state": {"method": "r²SCAN", "program": "dft", "energy_above_hull_meV_per_atom": 86, "magnetic_order": "none"}, "notes_on_the_results": {"notes": ["The plasma frequency is 5.20 eV at 9° from c, 4.75 at 9° from the normal to the bc plane and 4.57 along b, with a root mean square of 4.85. On their own k-mesh, these sums have 0.42 states per eV and atom at the Fermi level.", "The resistivity times λ is 15.2 × 10⁻¹⁶ Ω m² at 7° from c, 18.5 along b and 18.7 at 7° from the normal to the bc plane, with a harmonic mean of 17.3."]}, "run_times": {"this_property": ["r²SCAN single point with band energies, 16 runs (11 atoms, 144 k-points): from 15 s (bands at 72 k-points) to 92 s (bands at 2,415 k-points) on 16 vCPUs (AMD EPYC), summing to 13 min.", "BoltzTraP2, band interpolation and Boltzmann transport, 4 runs (11 atoms): from 4 s (5 bands, 72 irreducible k-points) to 16 s (6 bands, 1,505 irreducible k-points) on 4 vCPUs (Intel Xeon), summing to 34 s.", "BoltzTraP2, band interpolation and Boltzmann transport, 2 runs (11 atoms, 6 bands): 47 s (4,365 irreducible k-points) and 6.5 min (12,075 irreducible k-points) on 32 vCPUs.", "Together these used 7.5 vCPU-hours."]}}